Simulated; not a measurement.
{"formula": "HgCdRe2O8", "space_group": "C2/m", "property": "orbital make-up of the electronic states", "method": {"name": "r²SCAN+rVV10, with Löwdin's projections of the states", "program": "our DFT code", "known_error": "In our tests on 61 crystals, our DFT code and VASP agreed within 0.05 eV on a centre and 1 point on a share nine times in ten, but another choice of orbitals often changes a share by 10 to 60% of itself, and typically moves a centre by 0.1 eV, or by 0.3 for an early metal's d and 0.7 for a metal's p."}, "notes": ["Our DFT code projects the states on free atoms' orbitals, made orthogonal by Löwdin's method, and our own script averages over energy, so counts and shares are approximate.", "A shell's centre is the mean energy of the middle 80% of its filled states, over all its element's atoms, and its marks are the means around their 10% and 90% points. Its count includes its share of the bonds, so a formally empty shell has one too.", "What a shell has below the lowest energy that is counted, as in the 2s bands of N, O and F, is left out, so its count can be short.", "In our tests against measurement (in arXiv:1505.05245 and arXiv:2007.11150), r²SCAN put the d states of Zn and Cd 1.6 to 3.2 eV too high.", "Energies are from the valence-band top, and states are counted down to −12 eV, or −17 for Hg 5d and Cd 4d. A shell may have gaps between its marks, so its centre is a mean and needn't be a level. Weight in a distant band can pull a mark far out, and the centre too.", "The shares of the highest filled and the lowest empty state are means over any states that are degenerate with them. Those within 0.3 eV can differ, since a flatter band nearby can outweigh that state.", "These states are calculated without spin–orbit coupling, which would split Hg 5d and Re 5d.", "The remaining notes are on the crystal's structure and ground state.", "The gap in r²SCAN+rVV10 is typically 20 to 30% too narrow, by our tests."], "caution": "Some of these results are doubtful; see the notes after them.", "values": {"filled_shells": {"Hg 5d": {"electrons_per_atom": 10.0, "centre_eV": -3.8, "lower_mark_eV": -3.9, "upper_mark_eV": -3.7}, "Cd 4d": {"electrons_per_atom": 9.9, "centre_eV": -6.8, "lower_mark_eV": -7.6, "upper_mark_eV": -4.3}, "Re 5d": {"electrons_per_atom": 3.9, "centre_eV": -5.42, "lower_mark_eV": -6.5, "upper_mark_eV": -4.6}, "O 2p": {"electrons_per_atom": 4.7, "centre_eV": -3.31, "lower_mark_eV": -6.1, "upper_mark_eV": -1.6}}, "shares_within_0.3_eV_of_the_valence_band_top_percent": {"O 2p": 14, "the rest": 86}, "shares_within_0.3_eV_of_the_conduction_band_bottom_percent": {"Re 5d": 47, "O 2p": 42, "the rest": 11}, "shares_of_the_highest_filled_state_percent": {"O 2p": 16, "the rest": 84}, "shares_of_the_lowest_empty_state_percent": {"Re 5d": 41, "O 2p": 37, "the rest": 22}}, "structure": {"cell": {"a": 10.558, "b": 6.247, "c": 7.625, "beta": 119.53}, "sites": [["Hg", "2a", 0, 0, 0], ["Cd", "2d", 0, 0.5, 0.5], ["Re", "4i", 0.2467, 0, 0.7518], ["O", "4i", 0.3657, 0, 1.0041], ["O", "4i", 0.3413, 0, 0.6196], ["O", "8j", 0.1387, 0.227, 0.691]], "relaxed_in": "r²SCAN+rVV10", "starting_structure": "a calculated one from the Alexandria database"}, "ground_state": {"method": "r²SCAN+rVV10", "program": "our DFT code", "energy_above_hull_meV_per_atom": 47, "magnetic_order": "none"}, "notes_on_the_results": {"notes": ["The rest of the states lies in shells that aren't named, such as most elements' outer s, or in no orbital, as between the atoms. At the valence-band top it is so large that the named shells are a poor description. Most metals' empty p shells aren't projected on, so their neighbours' counts and shares take in part of that weight.", "The remaining notes are on the crystal's structure and ground state.", "The crystal's relaxation moved far from the starting structure."]}, "run_times": {"this_property": ["Our DFT code, r²SCAN+rVV10 single point with density of states (12 atoms, 6×6×6 k-mesh, 12×12×12 k-mesh for the density of states): 81 s on 16 vCPUs (Intel Xeon)."]}}